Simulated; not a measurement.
{"material": "amorphous SiO₂/largely crystalline HfO₂ with an oxide layer of 75% Ba and 25% Sc", "family": "dipole layers between amorphous silica and largely crystalline hafnia", "design": {"dopant": "Ba", "codopant": "Sc", "share": 25}, "added_cations_1e14_per_cm2": {"Ba": 5.44, "Sc": 1.81}, "method": "Learned potentials made this structure. NEP89 quenched the two films, and PET-MAD relaxed them, and then, with every mass set to 25 u, melted the middle of the stack at 5000 K, held it at 3200 K for 4.5 ps, cooled it to 1400 K in 9 ps and then to 100 K, and relaxed it. r²SCAN at 500 eV (PAW, Γ point, dipole correction) then relaxed it for up to 12 steps, towards 0.12 eV/Å. Atoms tagged 0 stayed where the potentials put them, and those tagged 2 moved as one body. The undoped stacks' and crystalline oxides' values were calculated beforehand in the DFT code, with the same PAW files. A threshold shift is the vacuum step of a blank, which is the same stack with a layer of HfO₂, less this stack's.", "check_against_measurements": "This method missed its check: for six elements, differences between mean shifts were 0.32 V off, where 0.25 was allowed and predicting no change gives 0.44. That supports a large change's direction, and not its size. The other quantities are unchecked. No measured shift was compared for Ba. Measured with Sc alone, in other stacks: −0.05 V for a whole film of its oxide, with fixed charge taken out (Adachi et al., ECS Transactions 11(4), 157, 2007).", "limits": "There is no silicon channel, gate metal or fixed charge, and the layer was put at the interface by hand. The potentials have no explicit long-range electrostatics. PET-MAD's energies favour large dipoles more than r²SCAN's do, so it probably exaggerates differences between layers. The slab's free faces can set its gap. The melt's height is fixed by an assumed volume for each oxide, which the added thickness mostly repeats.", "note": "This is one small glass. Its step scatters from glass to glass by 0.6 to 1.2 V, depending on the layer, so only the mean of many is a prediction. A state's shares are as the DFT code divides it among the atoms, and another division would give other shares.", "zero_of_the_shifts": "The blank only adds HfO₂ to HfO₂, which should shift nothing, yet its vacuum step lies 0.26 ± 0.05 V from that of the stack with no layer, for an unknown cause. So the zero of these shifts is unsure by about that much, and those from the blank were mostly more negative than the measured ones.", "threshold_shift_of_all_cells_V": {"mean": -1.13, "standard_error": 0.088, "cells": 126, "mean_from_the_stack_with_no_layer": -0.873}, "r2SCAN": {"vacuum_step_hafnia_less_silica_eV": 0.576, "slab_gap_eV": 3.214, "highest_filled_state_shares": {"Si": 0.0, "O": 0.96, "Hf": 0.04, "Ba": 0.0, "Sc": 0.0}, "lowest_empty_state_shares": {"Si": 0.04, "O": 0.48, "Hf": 0.03, "Ba": 0.27, "Sc": 0.17}, "threshold_shift_V": -2.598, "largest_force_left_eV_per_angstrom": 0.086, "dopants": {"Ba": {"effective_coordination_number": 5.53, "oxygen_bond_angstrom": 2.722, "share_of_its_oxygens_on_Si": 0.29, "share_of_its_oxygens_on_Hf": 0.75}, "Sc": {"effective_coordination_number": 4.21, "oxygen_bond_angstrom": 2.025, "share_of_its_oxygens_on_Si": 0.38, "share_of_its_oxygens_on_Hf": 0.62}}, "Si_O_Si_bridges": 44, "oxygens_on_one_Si": 8, "O_O_bonds": 0}, "structure_from_the_learned_potentials": {"cell_angstrom": [10.5, 10.5, 29.0], "elements": "Si O O Si O O Si O O O O O O O O O O O Si Si O Si O O O O Si Si O O Si O O Si Si O Si O Si Si O O O O Si Si O O O O O O O Si Si O O O Si Si Si O O Si O O O Si O O O Si O Hf Hf O Hf O O O Hf O O Hf O O O O O O Hf Hf Hf O O O O Hf O Hf Hf O O Hf Hf O O Hf O Hf Hf O Hf O Hf O Hf O O O O O Hf O O Hf O O O Hf O O O O O O O O O O O Hf O Hf O Ba Ba Ba Ba O O Ba O O O Sc Ba Sc O O O", "tags": "11011001011100100110111101100100010001010000011110010010001101101000101011122212211221222112121122221112122112222112111122112212112121122122111211111111111111111", "positions_angstrom": [[5.301, 9.486, 10.825], [3.425, 6.785, 9.54], [6.627, 9.704, 5.209], [9.178, 1.318, 10.563], [7.581, 6.63, 11.833], [6.718, 4.893, 7.402], [4.509, 2.993, 8.116], [5.885, 2.918, 8.96], [7.6, 8.615, 7.5], [10.106, 0.596, 11.725], [5.286, 5.636, 11.019], [6.705, 9.363, 10.022], [5.556, 5.339, 5.065], [1.045, 4.351, 5.726], [4.182, 9.96, 9.754], [8.348, 3.036, 8.066], [1.243, 9.675, 5.339], [7.515, 4.634, 10.039], [1.493, 5.048, 11.99], [0.204, 8.68, 6.116], [4.627, 8.128, 11.501], [6.675, 1.31, 12.446], [1.976, 0.036, 12.576], [0.215, 5.992, 12.135], [4.457, 6.346, 7.185], [5.886, 2.612, 12.846], [4.01, 6.632, 11.035], [7.862, 9.688, 6.285], [9.864, 2.401, 6.029], [1.502, 4.229, 10.527], [4.021, 10.445, 8.225], [7.293, 3.114, 5.617], [2.915, 6.08, 5.092], [0.898, 2.962, 9.722], [3.371, 5.82, 8.248], [4.822, 3.277, 6.536], [7.117, 3.914, 8.646], [9.441, 0.346, 9.245], [1.555, 5.878, 5.982], [6.818, 6.0, 10.599], [3.652, 4.265, 8.665], [3.831, 10.454, 5.105], [1.917, 5.953, 7.563], [3.85, 1.557, 8.315], [6.113, 4.17, 6.064], [1.176, 0.319, 11.222], [6.793, 6.945, 9.285], [1.612, 3.999, 13.215], [5.655, 10.496, 12.071], [1.891, 1.73, 5.958], [5.171, 9.845, 7.243], [1.621, 1.55, 10.244], [8.015, 0.734, 6.774], [0.844, 2.901, 6.462], [8.449, 1.59, 15.058], [9.223, 9.119, 5.607], [2.683, 10.059, 7.39], [0.941, 3.118, 8.076], [10.241, 9.412, 9.149], [7.528, 8.339, 9.068], [2.395, 0.167, 5.903], [2.866, 6.06, 12.01], [7.661, 0.95, 13.71], [8.362, 2.306, 6.595], [0.926, 9.454, 10.284], [4.749, 7.971, 5.186], [0.517, 7.113, 5.724], [4.431, 6.442, 5.571], [9.086, 8.334, 9.644], [0.293, 8.938, 7.723], [9.852, 2.755, 10.253], [5.069, 9.499, 5.644], [2.043, 7.007, 19.194], [5.097, 1.906, 19.403], [2.786, 0.249, 17.078], [3.716, 8.988, 22.115], [4.833, 7.24, 22.404], [6.198, 0.237, 23.877], [2.212, 1.879, 15.47], [3.714, 5.494, 22.116], [4.831, 0.239, 22.402], [10.084, 5.835, 18.083], [5.38, 8.827, 18.093], [7.497, 8.982, 23.505], [3.716, 1.991, 22.114], [10.194, 7.348, 20.252], [8.966, 5.486, 22.116], [6.242, 1.983, 21.918], [8.641, 0.233, 23.927], [5.987, 5.442, 14.982], [8.93, 7.572, 18.521], [2.248, 8.987, 23.509], [0.695, 5.392, 19.826], [3.392, 3.741, 23.928], [4.707, 0.283, 16.117], [5.176, 3.756, 20.208], [8.641, 3.731, 23.926], [4.831, 3.742, 22.402], [8.646, 7.235, 23.933], [7.493, 1.982, 23.503], [5.945, 6.805, 16.317], [1.916, 9.682, 15.522], [3.706, 2.057, 17.977], [2.245, 1.989, 23.504], [3.819, 7.497, 18.5], [0.949, 3.74, 23.878], [8.968, 8.982, 22.115], [0.982, 9.0, 19.684], [5.248, 5.932, 18.104], [10.085, 7.234, 22.407], [10.081, 3.734, 22.403], [0.996, 8.978, 21.925], [7.496, 5.484, 23.505], [7.799, 9.373, 18.534], [6.331, 8.894, 19.872], [3.397, 7.242, 23.935], [6.504, 10.164, 16.889], [7.608, 4.315, 18.575], [6.388, 8.609, 15.518], [5.084, 0.107, 20.275], [6.244, 8.981, 21.921], [6.204, 7.235, 23.878], [1.85, 3.092, 17.665], [2.76, 9.382, 18.574], [6.199, 3.738, 23.876], [2.245, 5.49, 23.508], [2.133, 4.243, 19.166], [0.992, 1.983, 21.92], [10.352, 3.327, 17.109], [8.816, 4.623, 16.919], [6.243, 5.485, 21.92], [7.9, 6.618, 16.992], [0.994, 5.483, 21.922], [9.794, 5.138, 15.152], [10.322, 10.453, 20.293], [3.392, 0.241, 23.927], [8.965, 1.982, 22.112], [7.886, 3.038, 15.577], [0.954, 7.234, 23.883], [0.95, 0.239, 23.877], [10.068, 3.875, 20.308], [6.354, 5.355, 19.679], [4.92, 7.358, 20.256], [10.082, 0.234, 22.403], [7.457, 7.123, 19.871], [9.532, 8.022, 12.336], [4.208, 9.042, 14.217], [7.839, 4.508, 13.325], [9.148, 1.692, 18.994], [6.47, 1.35, 18.194], [8.242, 0.457, 16.173], [1.218, 6.975, 16.271], [7.677, 1.449, 11.12], [2.175, 4.414, 16.151], [3.857, 7.352, 16.438], [0.705, 3.692, 14.984], [4.572, 3.206, 15.138], [1.195, 0.649, 14.416], [10.495, 8.675, 17.973], [1.261, 1.159, 17.937], [10.011, 1.808, 14.567]]}, "structure_after_r2SCAN": {"cell_angstrom": [10.5, 10.5, 29.0], "elements": "Si O O Si O O Si O O O O O O O O O O O Si Si O Si O O O O Si Si O O Si O O Si Si O Si O Si Si O O O O Si Si O O O O O O O Si Si O O O Si Si Si O O Si O O O Si O O O Si O Hf Hf O Hf O O O Hf O O Hf O O O O O O Hf Hf Hf O O O O Hf O Hf Hf O O Hf Hf O O Hf O Hf Hf O Hf O Hf O Hf O O O O O Hf O O Hf O O O Hf O O O O O O O O O O O Hf O Hf O Ba Ba Ba Ba O O Ba O O O Sc Ba Sc O O O", "tags": "11011001011100100110111101100100010001010000011110010010001101101000101011122212211221222112121122221112122112222112111122112212112121122122111211111111111111111", "positions_angstrom": [[5.347, 9.486, 10.763], [3.426, 6.815, 9.498], [6.627, 9.704, 5.209], [9.307, 1.302, 10.451], [7.616, 6.48, 11.95], [6.718, 4.893, 7.402], [4.509, 2.993, 8.116], [5.885, 2.923, 8.951], [7.6, 8.615, 7.5], [10.239, 0.572, 11.579], [5.307, 5.62, 10.94], [6.703, 9.388, 9.9], [5.556, 5.339, 5.065], [1.045, 4.351, 5.726], [4.19, 9.993, 9.757], [8.348, 3.036, 8.066], [1.243, 9.675, 5.339], [7.548, 4.585, 10.049], [1.532, 5.135, 11.929], [0.204, 8.68, 6.116], [4.725, 8.095, 11.378], [6.977, 1.042, 12.385], [2.189, -0.072, 12.402], [0.284, 6.068, 12.316], [4.457, 6.346, 7.185], [6.379, 2.362, 12.963], [4.052, 6.633, 10.961], [7.862, 9.688, 6.285], [9.864, 2.401, 6.029], [1.424, 4.452, 10.392], [4.021, 10.445, 8.225], [7.293, 3.114, 5.617], [2.915, 6.08, 5.092], [0.939, 3.057, 9.727], [3.371, 5.82, 8.248], [4.822, 3.277, 6.536], [7.117, 3.914, 8.646], [9.58, 0.416, 9.098], [1.555, 5.878, 5.982], [6.881, 5.948, 10.659], [3.652, 4.265, 8.665], [3.831, 10.454, 5.105], [1.917, 5.953, 7.563], [3.85, 1.557, 8.315], [6.113, 4.17, 6.064], [1.328, 0.353, 11.143], [6.969, 6.928, 9.366], [1.797, 3.902, 12.917], [5.816, 10.364, 12.052], [1.891, 1.73, 5.958], [5.171, 9.845, 7.243], [1.724, 1.706, 10.282], [8.015, 0.734, 6.774], [0.844, 2.901, 6.462], [9.047, 0.927, 14.742], [9.223, 9.119, 5.607], [2.683, 10.059, 7.39], [0.941, 3.118, 8.076], [10.328, 9.456, 9.153], [7.623, 8.35, 9.082], [2.395, 0.167, 5.903], [2.912, 6.137, 11.974], [8.093, 0.403, 13.426], [8.362, 2.306, 6.595], [1.123, 9.559, 10.117], [4.749, 7.971, 5.186], [0.517, 7.113, 5.724], [4.431, 6.442, 5.571], [9.147, 8.447, 9.714], [0.293, 8.938, 7.723], [9.896, 2.803, 10.264], [5.069, 9.499, 5.644], [2.81, 6.059, 18.871], [5.837, 0.958, 19.159], [3.601, -0.69, 16.893], [4.502, 7.992, 21.784], [5.62, 6.243, 22.072], [6.985, -0.76, 23.545], [2.944, 1.287, 15.149], [4.501, 4.497, 21.784], [5.617, -0.758, 22.07], [10.839, 4.937, 17.791], [6.207, 7.822, 17.718], [8.283, 7.986, 23.173], [4.502, 0.994, 21.782], [10.978, 6.388, 19.941], [9.753, 4.489, 21.784], [7.029, 0.986, 21.586], [9.427, -0.764, 23.595], [6.782, 4.803, 14.689], [9.729, 6.661, 18.253], [3.034, 7.99, 23.177], [1.479, 4.419, 19.492], [4.178, 2.744, 23.596], [5.491, -0.606, 15.923], [5.916, 2.817, 19.888], [9.427, 2.734, 23.594], [5.617, 2.745, 22.07], [9.432, 6.238, 23.601], [8.28, 0.985, 23.171], [6.759, 6.086, 16.068], [2.746, 8.913, 15.236], [4.4, 1.102, 17.768], [3.032, 0.992, 23.172], [4.565, 6.519, 18.153], [1.736, 2.743, 23.546], [9.754, 7.986, 21.784], [1.774, 8.018, 19.405], [5.982, 4.97, 17.714], [10.871, 6.238, 22.076], [10.867, 2.737, 22.071], [1.783, 7.981, 21.593], [8.282, 4.487, 23.173], [8.565, 8.506, 18.256], [7.098, 7.917, 19.553], [4.184, 6.245, 23.603], [7.302, 9.334, 16.652], [8.308, 3.417, 18.283], [7.298, 7.845, 15.16], [5.872, -0.886, 19.93], [7.03, 7.984, 21.589], [6.99, 6.238, 23.546], [2.536, 2.195, 17.233], [3.565, 8.451, 18.339], [6.986, 2.741, 23.544], [3.032, 4.493, 23.176], [2.893, 3.302, 18.766], [1.779, 0.986, 21.588], [11.042, 2.443, 16.786], [9.532, 3.762, 16.665], [7.03, 4.488, 21.588], [8.669, 5.784, 16.723], [1.78, 4.486, 21.59], [10.419, 4.362, 14.934], [11.113, 9.483, 19.959], [4.178, -0.756, 23.595], [9.752, 0.985, 21.78], [8.475, 2.318, 15.341], [1.74, 6.237, 23.552], [1.736, -0.758, 23.546], [10.854, 2.897, 19.963], [7.056, 4.443, 19.372], [5.691, 6.358, 19.899], [10.868, -0.763, 22.071], [8.226, 6.178, 19.554], [9.283, 8.07, 12.822], [4.967, 8.212, 14.058], [8.579, 4.128, 13.015], [9.942, 0.77, 18.724], [7.22, 0.512, 17.902], [8.942, -0.347, 15.727], [1.896, 6.172, 15.84], [7.795, 1.32, 10.974], [2.799, 3.711, 15.866], [4.602, 6.527, 16.102], [1.373, 3.011, 14.634], [5.506, 2.63, 15.337], [1.831, -0.03, 14.392], [11.28, 7.76, 17.667], [1.949, 0.222, 17.415], [10.607, 1.127, 14.272]]}, "run_times": ["melt and quench of 2 cells with the learned potential PET-MAD, 64 runs (161 atoms): 2,143 to 4,355 s each on 4 vCPUs (AMD EPYC, Intel Xeon).", "r²SCAN relaxation, 127 runs (161 atoms): 105 to 1,159 s each on 16 vCPUs (AMD EPYC, Intel Xeon).", "HSE06 single point, 4 runs (161 atoms): 403 to 1,160 s each on 16 vCPUs (AMD EPYC, Intel Xeon)."]}